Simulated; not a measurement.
{"formula": "BiRuTe", "space_group": "P2_1/c", "property": "elastic stiffness", "method": {"name": "r²SCAN, from the stresses under strains of about 1% with the atoms relaxed, at 0 K", "program": "dft", "known_error": "In our tests of r²SCAN on semiconductors and insulators without moments, the bulk modulus was typically 6% from the measured one (167 crystals), and the shear modulus 4%, mostly too high (57). The strained cells have tetrahedra with Blöchl's correction."}, "notes": ["The constants are the independent ones, in Voigt's notation, with x along a and y in the plane of a and b.", "The first three moduli are a polycrystal's, as Hill's means of Reuss's and Voigt's bounds, and they give the sound speeds and the Debye temperature. The hydrostatic bulk modulus is a single crystal's, in the limit of zero pressure. The minimum conductivity is Cahill's estimate of what vibrations alone would carry in the same solid fully disordered, at high temperature, and isn't the crystal's.", "An elastically stable crystal can still have unstable vibrations.", "The values leave out spin–orbit coupling.", "The remaining notes are on the crystal's structure and ground state.", "Without spin–orbit coupling, the gap in r²SCAN of a compound of Pb, Bi or Po can be far wider than the real one, as it is in PbTe and Bi₂Te₃."], "values": {"bulk_modulus_GPa": 107, "shear_modulus_GPa": 69.1, "young_modulus_GPa": 171, "poisson_ratio": 0.23, "elastically_stable": true, "elastic_constants_GPa": {"C11": 196, "C12": 61.1, "C13": 58.8, "C22": 233, "C23": 51.2, "C33": 196, "C44": 65.8, "C55": 59.2, "C66": 81.5, "C15": 8.5, "C25": -14.9, "C35": -14.6, "C46": -20.1}, "density_g_per_cm3": 10.3, "hydrostatic_bulk_modulus_GPa": 106, "bulk_modulus_bounds_GPa": [106, 107], "shear_modulus_bounds_GPa": [66.7, 71.5], "universal_anisotropy_index": 0.38, "bulk_over_shear_modulus": 1.54, "young_moduli_along_x_y_z_GPa": [164, 204, 170], "linear_compressibilities_along_x_y_z_per_TPa": [3.14, 2.77, 3.52], "longitudinal_sound_speed_km_per_s": 4.4, "transverse_sound_speed_km_per_s": 2.6, "mean_sound_speed_km_per_s": 2.88, "debye_temperature_K": 298, "minimum_lattice_thermal_conductivity_W_per_m_K": 0.65}, "structure": {"cell": {"a": 6.806, "b": 6.679, "c": 6.845, "beta": 114.38}, "sites": [["Bi", "4e", 0.1407, 0.143, 0.3797], ["Ru", "4e", 0.286, 0.5067, 0.2963], ["Te", "4e", 0.349, 0.6363, 0.6758]], "relaxed_in": "r²SCAN", "starting_structure": "a calculated one, made by putting other elements into a structure from the Materials Project or the Crystallography Open Database and relaxing it with the learned potential PET-OMat"}, "ground_state": {"method": "r²SCAN", "program": "dft", "energy_above_hull_meV_per_atom": 0, "magnetic_order": "none"}, "run_times": {"this_property": ["r²SCAN relaxation in a fixed cell for the elastic constants, 8 runs (12 atoms, 10×10×10 k-mesh): from 44 s to 1.8 min (both of those: 5 steps) on 16 vCPUs (AMD EPYC), summing to 9.2 min."]}}